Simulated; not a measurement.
{"material": "amorphous Sc₀.₉Ga₀.₁O₁.₅ on 4H-SiC", "family": "amorphous insulators on GaN and silicon carbide", "design": {"channel": "4H-SiC", "host": "Sc", "guest": "Ga", "share": 0.1, "nitrogen": 0}, "what": "one cell of amorphous Sc₀.₉Ga₀.₁O₁.₅", "formula": "Ga4Sc38O63", "method": "Quenched from the melt with the learned potential PET-MAD, which also gave the vibrations, and relaxed with its cell in r²SCAN (our DFT code). The gap with vibrations is from one snapshot, so its difference from the gap at rest is noisy. A gap is at Γ. It passes over one filled level for every 20 anions, and up to as many empty ones that are spread over fewer than ten atoms. Our DFT code is version 0.2.0, and VASP is version 6.6.1, in our patched build r10. PET-MAD gives forces in two ways, as the gradient of its energy and by a quicker direct prediction, which needn't agree with it. This cell was quenched with the gradient, and the glasses in the method's own check against measurements with the direct forces. The optical permittivity is from r²SCAN in VASP.", "check_against_measurements": {"summary": "Barriers for holes were compared with 18 photoemission values from three groups, mostly of simple oxides on GaN. A change of insulator within one group's values was 0.63 eV off, against 1.03 eV for predicting no change, but among the metal oxides alone it was hardly better than predicting no change. Barriers for electrons failed the same check (1.6 eV off, no better than no change), and oxynitrides, the interface's own dipole and the other properties are unchecked.", "properties": {"barrier for holes": {"bar": "missed, with an error in a change of 0.63 eV, where 0.5 was allowed and predicting no change gives 1.03", "least_change_taken_as_resolved": "0.65 eV"}}, "failed": {"barrier for electrons": "an error in a change of 1.63 eV, against a bar of 0.50 and 1.60 for predicting no change"}}, "known_limit": "Against 12 measured cases on GaN and SiC, ten of this method's conduction edges were within about 0.8 eV, as often high as low. MgO's was about 3 eV too low, and that of an oxide of Al and Ti 1.5 eV too high. So a change in the barrier for electrons between insulators was no better than predicting none.", "caveats": ["By our own rule, a cell is partly crystallised if its cations' strongest Bragg peak is over half a perfect crystal's. Glassy ones have 0.15 to 0.4 of it, and some lie between.", "The hybrid's gaps of these glasses can miss those of real films by about 2 eV either way. Silica's is 9.9 eV against a measured 8.9 (Afanas'ev and Stesmans, 2000), and MgO's barriers on GaN are 2.3 eV for holes and 0.1 for electrons, against a measured 1.2 and 2.8 (Supardan and colleagues, 2019)."], "quench_ps": 14.1, "partly_crystallised": false, "density_g_cm3": 3.775, "optical_permittivity_zz": 4.124, "gap_ev": {"r2scan": 4.527, "hse06": 5.648, "dielectric_dependent_pbe0": 6.326, "dielectric_dependent_pbe0_with_vibrations": 5.751}, "cations": {"Ga": {"anions_around": 4.75, "median_bond_angstrom": 1.918}, "Sc": {"anions_around": 5.842, "median_bond_angstrom": 2.106}}, "largest_force_left_ev_angstrom": 0.043, "structure_from_learned_potential": {"lattice_angstrom": [[10.986, 0.0, 0.0], [0.0, 10.986, 0.0], [0.0, 0.0, 10.986]], "sites_fractional": [["O", 0.155, 0.0528, 0.3636], ["O", 0.4408, 0.1993, 0.014], ["O", 0.1279, 0.9437, 0.1241], ["O", 0.2406, 0.2545, 0.4699], ["O", 0.9192, 0.0483, 0.2135], ["O", 0.4518, 0.8147, 0.9707], ["Sc", 0.4785, 0.0148, 0.9673], ["Sc", 0.4179, 0.8364, 0.5637], ["Sc", 0.3288, 0.7736, 0.3048], ["O", 0.4882, 0.1789, 0.4993], ["Sc", 0.6876, 0.2511, 0.4267], ["O", 0.7303, 0.3852, 0.5517], ["O", 0.2232, 0.4978, 0.683], ["Sc", 0.2616, 0.8343, 0.035], ["Sc", 0.3034, 0.0757, 0.4991], ["O", 0.8281, 0.5255, 0.9474], ["Sc", 0.1945, 0.9758, 0.77], ["Sc", 0.3599, 0.5472, 0.1218], ["O", 0.397, 0.5552, 0.9206], ["O", 0.937, 0.7457, 0.2291], ["Sc", 0.2399, 0.4661, 0.8699], ["Sc", 0.9106, 0.934, 0.8502], ["Sc", 0.9736, 0.4193, 0.9545], ["O", 0.1411, 0.2963, 0.8494], ["O", 0.8047, 0.0044, 0.7203], ["O", 0.8672, 0.2951, 0.8159], ["Sc", 0.6159, 0.5441, 0.2311], ["O", 0.6835, 0.2163, 0.0576], ["O", 0.3734, 0.9149, 0.1656], ["O", 0.4376, 0.7109, 0.6966], ["Ga", 0.9232, 0.3649, 0.2137], ["O", 0.5762, 0.3742, 0.3271], ["O", 0.3671, 0.2102, 0.2582], ["O", 0.1894, 0.1746, 0.0869], ["Sc", 0.4838, 0.1694, 0.6985], ["O", 0.6207, 0.9674, 0.0627], ["Sc", 0.4088, 0.3353, 0.403], ["O", 0.7968, 0.4866, 0.2228], ["O", 0.6173, 0.2865, 0.7881], ["Ga", 0.7916, 0.6467, 0.83], ["O", 0.6801, 0.6792, 0.1083], ["O", 0.9466, 0.2776, 0.0716], ["O", 0.9153, 0.886, 0.4615], ["Sc", 0.5164, 0.3992, 0.9086], ["Sc", 0.2233, 0.3264, 0.1984], ["Sc", 0.5151, 0.6846, 0.8546], ["Ga", 0.8656, 0.0181, 0.5599], ["O", 0.2478, 0.417, 0.0462], ["O", 0.6312, 0.8502, 0.5278], ["O", 0.3207, 0.4576, 0.2823], ["Sc", 0.0113, 0.2121, 0.7432], ["O", 0.2869, 0.1377, 0.6771], ["Sc", 0.6422, 0.9206, 0.7043], ["Sc", 0.7523, 0.7906, 0.4032], ["O", 0.5246, 0.4392, 0.095], ["O", 0.6796, 0.7732, 0.8066], ["O", 0.3699, 0.3178, 0.8172], ["O", 0.912, 0.7543, 0.906], ["O", 0.0766, 0.5447, 0.8675], ["O", 0.6961, 0.6227, 0.3892], ["O", 0.0062, 0.5174, 0.1313], ["O", 0.4105, 0.4057, 0.5711], ["Sc", 0.8124, 0.487, 0.4181], ["Sc", 0.7415, 0.0584, 0.1581], ["O", 0.1034, 0.6816, 0.6235], ["O", 0.585, 0.0586, 0.8271], ["O", 0.2, 0.8121, 0.8677], ["O", 0.0593, 0.3362, 0.6049], ["Sc", 0.0888, 0.8339, 0.5397], ["O", 0.9977, 0.1144, 0.5793], ["Sc", 0.0127, 0.1033, 0.0583], ["Sc", 0.5637, 0.8149, 0.1385], ["O", 0.4833, 0.9923, 0.6361], ["Sc", 0.7414, 0.4133, 0.7262], ["O", 0.7261, 0.087, 0.5026], ["O", 0.4684, 0.6717, 0.2236], ["O", 0.0276, 0.8828, 0.7128], ["Sc", 0.2534, 0.3202, 0.6443], ["Sc", 0.0705, 0.628, 0.2721], ["O", 0.3602, 0.6913, 0.464], ["O", 0.6264, 0.1373, 0.2833], ["Sc", 0.5764, 0.0092, 0.4177], ["O", 0.2332, 0.689, 0.1522], ["Sc", 0.2666, 0.056, 0.2131], ["O", 0.2454, 0.9152, 0.5936], ["O", 0.4005, 0.9381, 0.4014], ["O", 0.0492, 0.0663, 0.8605], ["O", 0.0723, 0.3302, 0.2909], ["O", 0.6237, 0.53, 0.8172], ["Sc", 0.5378, 0.2593, 0.1648], ["Sc", 0.7303, 0.1694, 0.8933], ["Sc", 0.8546, 0.6328, 0.0985], ["Sc", 0.0221, 0.9126, 0.2748], ["O", 0.1424, 0.7835, 0.3609], ["Ga", 0.2797, 0.208, 0.939], ["Sc", 0.0575, 0.2288, 0.4404], ["O", 0.8659, 0.5644, 0.6961], ["O", 0.8452, 0.0455, 0.9806], ["O", 0.9838, 0.5507, 0.4317], ["Sc", 0.3634, 0.5749, 0.5991], ["Sc", 0.0669, 0.7157, 0.8031], ["O", 0.6673, 0.8954, 0.2864], ["Sc", 0.0304, 0.5205, 0.6106], ["O", 0.8548, 0.3004, 0.3635], ["O", 0.3013, 0.0351, 0.9084]]}, "structure_after_r2scan": {"lattice_angstrom": [[11.009, -0.135, 0.037], [-0.135, 11.028, 0.141], [0.037, 0.141, 10.857]], "sites_fractional": [["O", 0.1621, 0.0484, 0.3521], ["O", 0.4342, 0.185, 0.023], ["O", 0.1283, 0.9449, 0.1189], ["O", 0.2361, 0.2555, 0.4716], ["O", 0.9188, 0.0471, 0.2126], ["O", 0.4495, 0.8129, 0.9694], ["Sc", 0.4761, 0.0104, 0.9662], ["Sc", 0.3895, 0.8366, 0.5729], ["Sc", 0.3305, 0.7714, 0.3078], ["O", 0.488, 0.1732, 0.4902], ["Sc", 0.6904, 0.2519, 0.4229], ["O", 0.7268, 0.3855, 0.5502], ["O", 0.2358, 0.4974, 0.6768], ["Sc", 0.2592, 0.8356, 0.0351], ["Sc", 0.3016, 0.0796, 0.4858], ["O", 0.8205, 0.5225, 0.9512], ["Sc", 0.1856, 0.9768, 0.7736], ["Sc", 0.3591, 0.5492, 0.1208], ["O", 0.3977, 0.5533, 0.9188], ["O", 0.9283, 0.7491, 0.2389], ["Sc", 0.2398, 0.4627, 0.869], ["Sc", 0.901, 0.9295, 0.8563], ["Sc", 0.9649, 0.4241, 0.957], ["O", 0.1463, 0.286, 0.8376], ["O", 0.8044, 0.0085, 0.7245], ["O", 0.8633, 0.2955, 0.817], ["Sc", 0.616, 0.542, 0.2318], ["O", 0.679, 0.2156, 0.0527], ["O", 0.3762, 0.9145, 0.1617], ["O", 0.4488, 0.7139, 0.6972], ["Ga", 0.9261, 0.3744, 0.2166], ["O", 0.5783, 0.3714, 0.325], ["O", 0.3654, 0.2062, 0.2646], ["O", 0.1867, 0.1804, 0.0834], ["Sc", 0.4904, 0.1635, 0.6825], ["O", 0.623, 0.9663, 0.0542], ["Sc", 0.4107, 0.333, 0.4033], ["O", 0.7971, 0.4885, 0.228], ["O", 0.6133, 0.2866, 0.7871], ["Ga", 0.7855, 0.6409, 0.8297], ["O", 0.6773, 0.6787, 0.1034], ["O", 0.9484, 0.2817, 0.0781], ["O", 0.9219, 0.8959, 0.4574], ["Sc", 0.5179, 0.3999, 0.908], ["Sc", 0.2232, 0.3256, 0.1998], ["Sc", 0.5176, 0.686, 0.8595], ["Ga", 0.8615, 0.0175, 0.5587], ["O", 0.2321, 0.4296, 0.05], ["O", 0.6745, 0.8598, 0.5268], ["O", 0.3302, 0.4518, 0.2796], ["Sc", 0.0025, 0.2103, 0.744], ["O", 0.3039, 0.1355, 0.6749], ["Sc", 0.6444, 0.9144, 0.6996], ["Sc", 0.7678, 0.7913, 0.3871], ["O", 0.5223, 0.4356, 0.0933], ["O", 0.6869, 0.7746, 0.813], ["O", 0.3672, 0.3223, 0.8284], ["O", 0.9094, 0.748, 0.9198], ["O", 0.0706, 0.5331, 0.8451], ["O", 0.6972, 0.625, 0.3883], ["O", 0.001, 0.5295, 0.1261], ["O", 0.4192, 0.3924, 0.5767], ["Sc", 0.8142, 0.4941, 0.4231], ["Sc", 0.7402, 0.0567, 0.1567], ["O", 0.1079, 0.6856, 0.6323], ["O", 0.5783, 0.0555, 0.818], ["O", 0.1988, 0.8102, 0.8658], ["O", 0.0572, 0.3398, 0.6081], ["Sc", 0.0812, 0.8334, 0.5418], ["O", 0.9959, 0.1164, 0.5786], ["Sc", 0.0099, 0.1075, 0.057], ["Sc", 0.5649, 0.8137, 0.1379], ["O", 0.4928, 0.9801, 0.6192], ["Sc", 0.7401, 0.4122, 0.7245], ["O", 0.7245, 0.0959, 0.5109], ["O", 0.4682, 0.6702, 0.2256], ["O", 0.0172, 0.8778, 0.718], ["Sc", 0.2542, 0.3157, 0.6492], ["Sc", 0.0661, 0.6336, 0.2764], ["O", 0.3581, 0.6856, 0.4709], ["O", 0.6303, 0.1355, 0.2837], ["Sc", 0.5814, 0.0007, 0.4238], ["O", 0.2327, 0.6888, 0.1567], ["Sc", 0.2721, 0.0573, 0.1998], ["O", 0.2331, 0.9248, 0.5943], ["O", 0.4005, 0.9294, 0.4028], ["O", 0.0439, 0.0624, 0.8606], ["O", 0.0766, 0.3518, 0.2942], ["O", 0.6235, 0.5323, 0.8117], ["Sc", 0.5375, 0.255, 0.1654], ["Sc", 0.7233, 0.1648, 0.8885], ["Sc", 0.8546, 0.6419, 0.0948], ["Sc", 0.0288, 0.9199, 0.2771], ["O", 0.1425, 0.7842, 0.3638], ["Ga", 0.2807, 0.2011, 0.9347], ["Sc", 0.0484, 0.2471, 0.4475], ["O", 0.8637, 0.5662, 0.696], ["O", 0.8431, 0.0492, 0.9808], ["O", 0.9859, 0.5576, 0.439], ["Sc", 0.3875, 0.5664, 0.6032], ["Sc", 0.0608, 0.7156, 0.8093], ["O", 0.6675, 0.8963, 0.2809], ["Sc", 0.0383, 0.523, 0.6244], ["O", 0.8634, 0.3041, 0.3706], ["O", 0.2949, 0.0283, 0.9124]]}, "run_times": ["r²SCAN and HSE06 on the channel's crystal in our DFT code (8 atoms): 8 s on 16 vCPUs (Intel Xeon).", "melt and quench of the insulator on the channel with PET-MAD, 10 runs (280 atoms): 1,095 to 1,668 s each on 16 vCPUs (AMD EPYC).", "r²SCAN relaxation of the stack in our DFT code, 10 runs (376 atoms): 184 to 478 s each on 16 vCPUs (Intel Xeon).", "melt, quench and vibrations of the glass with PET-MAD, on its energy's gradient, 6 runs (105 atoms): 3,004 to 3,501 s each on 4 vCPUs (AMD EPYC).", "r²SCAN relaxation of the glass in our DFT code, 6 runs (105 atoms): 110 to 344 s each on 16 vCPUs (AMD EPYC, Intel Xeon).", "levels of the glass in our DFT code, once with HSE06 and twice with dielectric-dependent PBE0, 6 runs (105 atoms): 232 to 474 s each on 16 vCPUs (AMD EPYC, Intel Xeon)."]}